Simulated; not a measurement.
{"formula": "Cs2Se2O5", "space_group": "Cm", "property": "relaxed structure and formation energy", "method": {"name": "r²SCAN+rVV10", "program": "dft"}, "notes": ["The hull is built from a list of measured and predicted phases of these elements, in the same method. Most of those were relaxed by a learned potential and then loosely by DFT, which in a few left the potential's cell as it was.", "A label such as Se1 counts that element's sites, in the structure's order.", "The formation energy is relative to bcc Cs, trigonal Se and O₂ molecules.", "The gap in r²SCAN+rVV10 is typically 20 to 30% too narrow, by our tests."], "values": {"formation_energy_eV_per_atom": -1.39, "energy_above_hull_meV_per_atom": 28, "cohesive_energy_eV_per_atom": 3.75, "band_gap_eV": 3.91, "gap_is_direct": false, "least_direct_gap_eV": 4.12, "density_g_per_cm3": 4.46, "volume_Å3_per_atom": 20.82, "magnetic_order": "none", "dimensions_of_bonding": 3, "is_polar": true, "nearest_neighbours_Å": {"Se–O": 1.66, "Cs–O": 3.0}, "neighbours": {"Cs": "9 O at 3.00 to 3.69 Å and 2 Se at 3.70 and 3.88 Å [2 more Se at 4.00 to 4.03 Å]", "Se1": "3 O (2 at 1.66 and 1 at 1.83 Å) and 2 Cs at 3.70 Å", "Se2": "3 O (2 at 1.66 and 1 at 1.88 Å, the nearest two 108° apart) and 2 Cs at 3.88 Å", "O1": "2 Se at 1.83 and 1.88 Å (121° apart) and 2 Cs at 3.30 Å", "O2": "1 Se at 1.66 Å and 4 Cs at 3.00 to 3.65 Å", "O3": "1 Se at 1.66 Å and 4 Cs (3 at 3.01 to 3.21 and 1 at 3.69 Å)"}, "shortest_distances_of_other_pairs_Å": {"Cs–Cs": 3.9}, "lowest_mixture_of_other_formulas": [{"formula": "Cs2SeO4", "space_group": "Pnma", "share_of_atoms": 0.622, "formation_energy_eV_per_atom": -1.62, "structure_is_from": "the Materials Project"}, {"formula": "Cs2Se4O9", "space_group": "I-42d", "share_of_atoms": 0.333, "formation_energy_eV_per_atom": -1.151, "structure_is_by_analogy": true}, {"formula": "Se", "share_of_atoms": 0.044}], "energy_above_that_mixture_meV_per_atom": 2}, "structure": {"cell": {"a": 7.783, "b": 11.993, "c": 4.027, "beta": 94.38}, "sites": [["Cs", "4b", 0, 0.2376, 0], ["Se", "2a", 0.2549, 0, 0.3573], ["Se", "2a", 0.6654, 0, 0.5602], ["O", "2a", 0.4769, 0, 0.2379], ["O", "4b", 0.2556, 0.113, 0.5975], ["O", "4b", 0.2658, 0.3883, 0.4272]], "relaxed_in": "r²SCAN+rVV10", "before_relaxation": {"source": "a calculated one from the Alexandria database", "space_group": "P1", "cell": {"a": 4.567, "b": 6.917, "c": 7.901, "alpha": 69.02, "beta": 82.13, "gamma": 89.34}, "sites": [["Cs", "1a", 0, 0, 0], ["Cs", "1a", 0.2609, 0.4812, 0.4928], ["Se", "1a", 0.6501, 0.9038, 0.5852], ["Se", "1a", 0.6584, 0.5085, 0.975], ["O", "1a", 0.4325, 0.651, 0.0678], ["O", "1a", 0.4519, 0.3722, 0.8916], ["O", "1a", 0.796, 0.8423, 0.404], ["O", "1a", 0.8152, 0.1269, 0.5698], ["O", "1a", 0.8575, 0.7127, 0.765]]}}, "notes_on_the_results": {"notes": ["DFT reaches this structure both by itself and after a learned potential has taken the relaxation's first steps. No distortion of lower symmetry was looked for, except any that an order of spins or orbitals brings, so the crystal may be unstable against one.", "The crystal's relaxation began in space group P1 with 9 atoms in the primitive cell, and ended within 0.03 Å of the higher symmetry of space group Cm.", "Through its 3 O, each Se shares a corner with 1 Se (Se–O–Se 121°). That count leaves out Cs.", "The crystal lies 28 meV per atom above another structure of this formula, one built by analogy with a form of Cs₂Te₂O₅, in space group Pbca. That structure has a formation energy of −1.418 eV per atom and 20.6 Å³ per atom, and is listed with 72 atoms in its primitive cell. On its own mesh of k-points, that structure's gap is 3.6 eV in r²SCAN+rVV10.", "No moments survive from a start with parallel spins.", "The band gap is indirect, from the zone-boundary point k = (0, 1, 0.5) to Γ. The least direct gap lies at a point near k = (0.58, 0.02, −0.5). Here k is in the reciprocal axes of the conventional cell."], "on_the_method": {"known_error": "On compounds with a large volume per atom in our tests, it missed measured formation enthalpies by 0.06 eV per atom and volumes by 1.7% on average. Its competing phases and elements may have used any of our builds. Put on one zero, their energies agreed within 0.13 meV per atom in nine of ten, but about one magnetic run in fifty ended in another state."}}, "run_times": {"relaxation_and_ground_state": ["The learned potential PET-MAD, first guess at the structure, which DFT may not use (9 atoms): 18 s on 4 vCPUs (AMD EPYC).", "r²SCAN+rVV10 single point, 2 runs (9 atoms, spin-polarised): 28 s (54 k-points) and 34 s (45 k-points) on 4 vCPUs (Intel Xeon).", "r²SCAN+rVV10 relaxation, 5 runs (9 atoms): from 10 s (45 k-points, 2 steps) to 27 s (240 k-points, 2 steps) on 16 vCPUs, summing to 96 s.", "r²SCAN+rVV10 single point with band energies (9 atoms, 54 k-points, bands at 185 k-points): 7 s on 16 vCPUs (AMD EPYC).", "r²SCAN+rVV10 single point with band energies (9 atoms, 54 k-points, bands at 37 k-points): 18 s on 4 vCPUs (Intel Xeon).", "Together these used 34 vCPU-minutes."]}}